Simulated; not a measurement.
{"material": "amorphous Ga₀.₉Lu₀.₁O₁.₅ on 4H-SiC", "family": "amorphous insulators on GaN and silicon carbide", "design": {"channel": "4H-SiC", "host": "Ga", "guest": "Lu", "share": 0.1, "nitrogen": 0}, "what": "one periodic stack of amorphous Ga₀.₉Lu₀.₁O₁.₅ and 4H-SiC(0001), with two interfaces", "formula": "Ga40Lu4C120H24O78Si120", "method": "Quenched from the melt with the learned potential PET-MAD, and partly relaxed in r²SCAN with the channel's inner planes held. The barriers use this stack's line-up, HSE06 edges for the channel, and dielectric-dependent PBE0 edges for the vibrating glass. The channel is two mirrored halves, whose backs are capped with hydrogen and face each other across a gap.", "check_against_measurements": {"summary": "Barriers for holes were compared with 18 photoemission values from three groups, mostly of simple oxides on GaN. A change of insulator within one group's values was 0.63 eV off, against 1.03 eV for predicting no change, but among the metal oxides alone it was hardly better than predicting no change. Barriers for electrons failed the same check (1.6 eV off, no better than no change), and oxynitrides, the interface's own dipole and the other properties are unchecked.", "properties": {"barrier for holes": {"bar": "missed, with an error in a change of 0.63 eV, where 0.5 was allowed and predicting no change gives 1.03", "least_change_taken_as_resolved": "0.65 eV"}}, "failed": {"barrier for electrons": "an error in a change of 1.63 eV, against a bar of 0.50 and 1.60 for predicting no change"}}, "known_limit": "Against 12 measured cases on GaN and SiC, ten of this method's conduction edges were within about 0.8 eV, as often high as low. MgO's was about 3 eV too low, and that of an oxide of Al and Ti 1.5 eV too high. So a change in the barrier for electrons between insulators was no better than predicting none.", "caveats": ["By our own rule, a cell is partly crystallised if its cations' strongest Bragg peak is over half a perfect crystal's. Glassy ones have 0.15 to 0.4 of it, and some lie between.", "The hybrid's gaps of these glasses can miss those of real films by about 2 eV either way. Silica's is 9.9 eV against a measured 8.9 (Afanas'ev and Stesmans, 2000), and MgO's barriers on GaN are 2.3 eV for holes and 0.1 for electrons, against a measured 1.2 and 2.8 (Supardan and colleagues, 2019)."], "quench_ps": 13.8, "partly_crystallised": false, "strongest_bragg_peak_of_the_cations": 0.297, "barriers_ev": {"electrons": -0.76, "holes": 2.32}, "r2scan_gap_at_one_k_point_ev": 2.164, "largest_force_left_ev_angstrom": 0.085, "structure_from_learned_potential": {"lattice_angstrom": [[9.228, 5.328, 0.0], [-9.228, 5.328, 0.0], [0.0, 0.0, 45.172]], "sites_fractional": [["Si", 0.0021, 0.499, 0.6081], ["Si", 0.1658, 0.8328, 0.6064], ["Si", 0.0013, 0.0003, 0.6067], ["Si", 0.165, 0.3306, 0.6064], ["Si", 0.3321, 0.6649, 0.606], ["Si", 0.3323, 0.1637, 0.6058], ["Si", 0.5026, 0.4994, 0.6083], ["Si", 0.6646, 0.8312, 0.6068], ["Si", 0.4993, 0.9983, 0.6051], ["Si", 0.6638, 0.3308, 0.6076], ["Si", 0.8329, 0.6687, 0.6072], ["Si", 0.8293, 0.1675, 0.6084], ["C", 0.1662, 0.666, 0.5928], ["C", 0.3326, 0.9983, 0.5922], ["C", 0.1666, 0.1662, 0.5926], ["C", 0.3339, 0.4983, 0.5936], ["C", 0.499, 0.8314, 0.5924], ["C", 0.499, 0.3326, 0.5932], ["C", 0.666, 0.6657, 0.593], ["C", 0.8327, 0.0002, 0.5942], ["C", 0.6648, 0.1664, 0.5925], ["C", 0.8334, 0.4996, 0.5947], ["C", 0.9994, 0.8329, 0.5926], ["C", 0.9989, 0.3318, 0.5932], ["Si", 0.1663, 0.6664, 0.5511], ["Si", 0.3332, 0.9997, 0.5506], ["Si", 0.1665, 0.1667, 0.5508], ["Si", 0.3336, 0.4996, 0.5513], ["Si", 0.4998, 0.8328, 0.5507], ["Si", 0.4999, 0.3334, 0.5512], ["Si", 0.6665, 0.6664, 0.5512], ["Si", 0.8332, 0.0002, 0.5516], ["Si", 0.6666, 0.167, 0.551], ["Si", 0.8334, 0.4999, 0.5518], ["Si", 0.9996, 0.8331, 0.551], ["Si", 0.9995, 0.333, 0.5514], ["C", 0.1667, 0.5, 0.5371], ["C", 0.3333, 0.8333, 0.5371], ["C", 0.1667, 1.0, 0.5371], ["C", 0.3333, 0.3333, 0.5371], ["C", 0.5, 0.6667, 0.5371], ["C", 0.5, 0.1667, 0.5371], ["C", 0.6667, 0.5, 0.5371], ["C", 0.8333, 0.8333, 0.5371], ["C", 0.6667, 1.0, 0.5371], ["C", 0.8333, 0.3333, 0.5371], ["C", 0.0, 0.6667, 0.5371], ["C", 0.0, 0.1667, 0.5371], ["Si", 0.1667, 0.5, 0.4952], ["Si", 0.3333, 0.8333, 0.4952], ["Si", 0.1667, 1.0, 0.4952], ["Si", 0.3333, 0.3333, 0.4952], ["Si", 0.5, 0.6667, 0.4952], ["Si", 0.5, 0.1667, 0.4952], ["Si", 0.6667, 0.5, 0.4952], ["Si", 0.8333, 0.8333, 0.4952], ["Si", 0.6667, 1.0, 0.4952], ["Si", 0.8333, 0.3333, 0.4952], ["Si", 0.0, 0.6667, 0.4952], ["Si", 0.0, 0.1667, 0.4952], ["C", 0.1667, 0.6667, 0.4812], ["C", 0.3333, 0.0, 0.4812], ["C", 0.1667, 0.1667, 0.4812], ["C", 0.3333, 0.5, 0.4812], ["C", 0.5, 0.8333, 0.4812], ["C", 0.5, 0.3333, 0.4812], ["C", 0.6667, 0.6667, 0.4812], ["C", 0.8333, 0.0, 0.4812], ["C", 0.6667, 0.1667, 0.4812], ["C", 0.8333, 0.5, 0.4812], ["C", 0.0, 0.8333, 0.4812], ["C", 0.0, 0.3333, 0.4812], ["Si", 0.1667, 0.6667, 0.4394], ["Si", 0.3333, 0.0, 0.4394], ["Si", 0.1667, 0.1667, 0.4394], ["Si", 0.3333, 0.5, 0.4394], ["Si", 0.5, 0.8333, 0.4394], ["Si", 0.5, 0.3333, 0.4394], ["Si", 0.6667, 0.6667, 0.4394], ["Si", 0.8333, 0.0, 0.4394], ["Si", 0.6667, 0.1667, 0.4394], ["Si", 0.8333, 0.5, 0.4394], ["Si", 0.0, 0.8333, 0.4394], ["Si", 0.0, 0.3333, 0.4394], ["C", 1.0, 0.5, 0.4256], ["C", 0.1667, 0.8333, 0.4256], ["C", 0.0, 0.0, 0.4256], ["C", 0.1667, 0.3333, 0.4256], ["C", 0.3333, 0.6667, 0.4256], ["C", 0.3333, 0.1667, 0.4256], ["C", 0.5, 0.5, 0.4256], ["C", 0.6667, 0.8333, 0.4256], ["C", 0.5, 1.0, 0.4256], ["C", 0.6667, 0.3333, 0.4256], ["C", 0.8333, 0.6667, 0.4256], ["C", 0.8333, 0.1667, 0.4256], ["Si", 1.0, 0.5, 0.3837], ["Si", 0.1667, 0.8333, 0.3837], ["Si", 0.0, 0.0, 0.3837], ["Si", 0.1667, 0.3333, 0.3837], ["Si", 0.3333, 0.6667, 0.3837], ["Si", 0.3333, 0.1667, 0.3837], ["Si", 0.5, 0.5, 0.3837], ["Si", 0.6667, 0.8333, 0.3837], ["Si", 0.5, 1.0, 0.3837], ["Si", 0.6667, 0.3333, 0.3837], ["Si", 0.8333, 0.6667, 0.3837], ["Si", 0.8333, 0.1667, 0.3837], ["C", 0.1667, 0.6667, 0.3697], ["C", 0.3333, 0.0, 0.3697], ["C", 0.1667, 0.1667, 0.3697], ["C", 0.3333, 0.5, 0.3697], ["C", 0.5, 0.8333, 0.3697], ["C", 0.5, 0.3333, 0.3697], ["C", 0.6667, 0.6667, 0.3697], ["C", 0.8333, 0.0, 0.3697], ["C", 0.6667, 0.1667, 0.3697], ["C", 0.8333, 0.5, 0.3697], ["C", 0.0, 0.8333, 0.3697], ["C", 0.0, 0.3333, 0.3697], ["H", 0.1667, 0.6667, 0.3461], ["H", 0.3333, 0.0, 0.3461], ["H", 0.1667, 0.1667, 0.3461], ["H", 0.3333, 0.5, 0.3461], ["H", 0.5, 0.8333, 0.3461], ["H", 0.5, 0.3333, 0.3461], ["H", 0.6667, 0.6667, 0.3461], ["H", 0.8333, 0.0, 0.3461], ["H", 0.6667, 0.1667, 0.3461], ["H", 0.8333, 0.5, 0.3461], ["H", 0.0, 0.8333, 0.3461], ["H", 0.0, 0.3333, 0.3461], ["Si", 0.0006, 0.5062, 0.0008], ["Si", 0.1678, 0.8376, 0.9995], ["Si", 0.0035, 0.0067, 0.9989], ["Si", 0.1662, 0.3378, 0.998], ["Si", 0.332, 0.669, 0.0008], ["Si", 0.3336, 0.1732, 0.9987], ["Si", 0.5039, 0.5057, 0.9995], ["Si", 0.67, 0.8366, 0.0014], ["Si", 0.5019, 0.0021, 0.0002], ["Si", 0.6684, 0.34, 0.9998], ["Si", 0.8373, 0.6744, 0.9993], ["Si", 0.8341, 0.1712, 1.0], ["C", 0.1676, 0.6718, 0.0146], ["C", 0.3353, 0.0045, 0.0127], ["C", 0.1671, 0.1725, 0.0131], ["C", 0.3338, 0.5023, 0.0129], ["C", 0.5011, 0.8354, 0.0141], ["C", 0.5005, 0.3374, 0.0137], ["C", 0.6695, 0.6705, 0.0141], ["C", 0.8361, 0.0045, 0.0139], ["C", 0.6665, 0.1702, 0.0136], ["C", 0.8346, 0.5062, 0.0139], ["C", 0.003, 0.8396, 0.0133], ["C", 0.0011, 0.3378, 0.0134], ["Si", 0.1666, 0.6677, 0.056], ["Si", 0.3337, 0.0009, 0.0552], ["Si", 0.1666, 0.168, 0.0552], ["Si", 0.333, 0.4997, 0.0553], ["Si", 0.5001, 0.8336, 0.056], ["Si", 0.4999, 0.3339, 0.0554], ["Si", 0.6672, 0.667, 0.0558], ["Si", 0.8343, 0.0009, 0.0557], ["Si", 0.6664, 0.1672, 0.0556], ["Si", 0.8334, 0.5012, 0.0557], ["Si", 0.0006, 0.8344, 0.0554], ["Si", 0.0004, 0.3339, 0.0554], ["C", 0.1667, 0.5, 0.0696], ["C", 0.3333, 0.8333, 0.0696], ["C", 0.1667, 1.0, 0.0696], ["C", 0.3333, 0.3333, 0.0696], ["C", 0.5, 0.6667, 0.0696], ["C", 0.5, 0.1667, 0.0696], ["C", 0.6667, 0.5, 0.0696], ["C", 0.8333, 0.8333, 0.0696], ["C", 0.6667, 1.0, 0.0696], ["C", 0.8333, 0.3333, 0.0696], ["C", 0.0, 0.6667, 0.0696], ["C", 0.0, 0.1667, 0.0696], ["Si", 0.1667, 0.5, 0.1115], ["Si", 0.3333, 0.8333, 0.1115], ["Si", 0.1667, 1.0, 0.1115], ["Si", 0.3333, 0.3333, 0.1115], ["Si", 0.5, 0.6667, 0.1115], ["Si", 0.5, 0.1667, 0.1115], ["Si", 0.6667, 0.5, 0.1115], ["Si", 0.8333, 0.8333, 0.1115], ["Si", 0.6667, 1.0, 0.1115], ["Si", 0.8333, 0.3333, 0.1115], ["Si", 0.0, 0.6667, 0.1115], ["Si", 0.0, 0.1667, 0.1115], ["C", 0.1667, 0.6667, 0.1254], ["C", 0.3333, 0.0, 0.1254], ["C", 0.1667, 0.1667, 0.1254], ["C", 0.3333, 0.5, 0.1254], ["C", 0.5, 0.8333, 0.1254], ["C", 0.5, 0.3333, 0.1254], ["C", 0.6667, 0.6667, 0.1254], ["C", 0.8333, 0.0, 0.1254], ["C", 0.6667, 0.1667, 0.1254], ["C", 0.8333, 0.5, 0.1254], ["C", 0.0, 0.8333, 0.1254], ["C", 0.0, 0.3333, 0.1254], ["Si", 0.1667, 0.6667, 0.1672], ["Si", 0.3333, 0.0, 0.1672], ["Si", 0.1667, 0.1667, 0.1672], ["Si", 0.3333, 0.5, 0.1672], ["Si", 0.5, 0.8333, 0.1672], ["Si", 0.5, 0.3333, 0.1672], ["Si", 0.6667, 0.6667, 0.1672], ["Si", 0.8333, 0.0, 0.1672], ["Si", 0.6667, 0.1667, 0.1672], ["Si", 0.8333, 0.5, 0.1672], ["Si", 0.0, 0.8333, 0.1672], ["Si", 0.0, 0.3333, 0.1672], ["C", 1.0, 0.5, 0.181], ["C", 0.1667, 0.8333, 0.181], ["C", 0.0, 0.0, 0.181], ["C", 0.1667, 0.3333, 0.181], ["C", 0.3333, 0.6667, 0.181], ["C", 0.3333, 0.1667, 0.181], ["C", 0.5, 0.5, 0.181], ["C", 0.6667, 0.8333, 0.181], ["C", 0.5, 1.0, 0.181], ["C", 0.6667, 0.3333, 0.181], ["C", 0.8333, 0.6667, 0.181], ["C", 0.8333, 0.1667, 0.181], ["Si", 1.0, 0.5, 0.223], ["Si", 0.1667, 0.8333, 0.223], ["Si", 0.0, 0.0, 0.223], ["Si", 0.1667, 0.3333, 0.223], ["Si", 0.3333, 0.6667, 0.223], ["Si", 0.3333, 0.1667, 0.223], ["Si", 0.5, 0.5, 0.223], ["Si", 0.6667, 0.8333, 0.223], ["Si", 0.5, 1.0, 0.223], ["Si", 0.6667, 0.3333, 0.223], ["Si", 0.8333, 0.6667, 0.223], ["Si", 0.8333, 0.1667, 0.223], ["C", 0.1667, 0.6667, 0.2369], ["C", 0.3333, 0.0, 0.2369], ["C", 0.1667, 0.1667, 0.2369], ["C", 0.3333, 0.5, 0.2369], ["C", 0.5, 0.8333, 0.2369], ["C", 0.5, 0.3333, 0.2369], ["C", 0.6667, 0.6667, 0.2369], ["C", 0.8333, 0.0, 0.2369], ["C", 0.6667, 0.1667, 0.2369], ["C", 0.8333, 0.5, 0.2369], ["C", 0.0, 0.8333, 0.2369], ["C", 0.0, 0.3333, 0.2369], ["H", 0.1667, 0.6667, 0.2606], ["H", 0.3333, 0.0, 0.2606], ["H", 0.1667, 0.1667, 0.2606], ["H", 0.3333, 0.5, 0.2606], ["H", 0.5, 0.8333, 0.2606], ["H", 0.5, 0.3333, 0.2606], ["H", 0.6667, 0.6667, 0.2606], ["H", 0.8333, 0.0, 0.2606], ["H", 0.6667, 0.1667, 0.2606], ["H", 0.8333, 0.5, 0.2606], ["H", 0.0, 0.8333, 0.2606], ["H", 0.0, 0.3333, 0.2606], ["O", 0.8137, 0.1734, 0.6437], ["Lu", 0.5928, 0.4828, 0.8272], ["O", 0.8682, 0.0931, 0.7467], ["Ga", 0.1682, 0.4935, 0.6621], ["O", 0.1406, 0.0033, 0.9157], ["O", 0.0005, 0.1579, 0.9006], ["Ga", 0.1071, 0.8542, 0.723], ["Ga", 0.3292, 0.8395, 0.9418], ["O", 0.9975, 0.6911, 0.6997], ["Ga", 0.4896, 0.8247, 0.6646], ["Ga", 0.1537, 0.0041, 0.8759], ["O", 0.6747, 0.84, 0.9646], ["Ga", 0.5787, 0.0991, 0.8933], ["Ga", 0.3339, 0.9949, 0.6672], ["O", 0.0043, 0.5149, 0.9648], ["O", 0.6619, 0.1878, 0.7513], ["O", 0.5633, 0.0838, 0.8525], ["Ga", 0.0011, 0.8384, 0.9375], ["Ga", 0.6451, 0.6804, 0.9377], ["Ga", 0.8698, 0.0946, 0.7882], ["O", 0.3261, 0.1535, 0.6425], ["O", 0.3935, 0.9594, 0.9068], ["O", 0.7011, 0.0304, 0.9064], ["Ga", 0.814, 0.6801, 0.8884], ["O", 0.4781, 0.5156, 0.8642], ["Ga", 0.376, 0.3915, 0.7707], ["O", 0.0062, 0.4159, 0.9142], ["O", 0.2049, 0.2266, 0.7547], ["O", 0.6442, 0.8171, 0.643], ["Lu", 0.8378, 0.4612, 0.9286], ["O", 0.3667, 0.8594, 0.6898], ["Ga", 0.3039, 0.352, 0.8735], ["O", 0.3296, 0.1843, 0.963], ["Ga", 0.6707, 0.6797, 0.672], ["O", 0.8447, 0.6917, 0.9629], ["O", 0.3899, 0.4893, 0.7379], ["O", 0.0368, 0.722, 0.7933], ["O", 0.8444, 0.8405, 0.6901], ["O", 0.6737, 0.5432, 0.9147], ["O", 0.2771, 0.9664, 0.7437], ["O", 0.247, 0.1776, 0.8542], ["O", 0.7999, 0.5192, 0.7512], ["O", 0.6634, 0.5121, 0.6919], ["O", 0.8266, 0.8343, 0.9127], ["O", 0.4019, 0.7653, 0.8583], ["Ga", 0.7399, 0.7985, 0.8229], ["Ga", 0.6655, 0.3419, 0.7694], ["Ga", 0.1952, 0.4175, 0.8177], ["O", 0.676, 0.0535, 0.6984], ["Lu", 0.4827, 0.9944, 0.7271], ["O", 0.8242, 0.1633, 0.9641], ["Ga", 0.8808, 0.7028, 0.774], ["O", 0.6732, 0.3526, 0.9641], ["Ga", 0.5114, 0.3442, 0.6723], ["O", 0.1598, 0.3427, 0.9608], ["O", 0.5041, 0.9827, 0.9628], ["O", 0.6501, 0.3202, 0.644], ["O", 0.4998, 0.1625, 0.6876], ["O", 0.0496, 0.1615, 0.7004], ["O", 0.3305, 0.6603, 0.6429], ["O", 0.5215, 0.5011, 0.6445], ["Ga", 0.2812, 0.798, 0.8815], ["Ga", 0.5159, 0.7005, 0.8765], ["O", 0.7084, 0.6467, 0.7941], ["O", 0.0197, 0.005, 0.643], ["Ga", 0.3852, 0.6392, 0.7194], ["O", 0.1612, 0.9764, 0.6888], ["O", 0.8661, 0.3178, 0.8588], ["O", 0.4925, 0.987, 0.6419], ["O", 0.9662, 0.6864, 0.9089], ["Ga", 0.9183, 0.9837, 0.7192], ["O", 0.558, 0.7837, 0.8079], ["Ga", 0.6898, 0.1958, 0.6696], ["O", 0.3706, 0.8795, 0.8046], ["Ga", 0.5366, 0.9205, 0.8309], ["O", 0.0201, 0.5018, 0.644], ["O", 0.5191, 0.7118, 0.9157], ["O", 0.8944, 0.9459, 0.8024], ["Ga", 0.7275, 0.2317, 0.8322], ["O", 0.1749, 0.4079, 0.859], ["O", 0.967, 0.8689, 0.7455], ["Ga", 0.224, 0.3235, 0.7174], ["O", 0.2216, 0.5539, 0.7917], ["O", 0.2087, 0.491, 0.7013], ["O", 0.5204, 0.5181, 0.9634], ["O", 0.6327, 0.2771, 0.9072], ["O", 0.0139, 0.0108, 0.9622], ["Ga", 0.2766, 0.107, 0.7665], ["O", 0.4209, 0.7799, 0.7469], ["Ga", 0.7989, 0.1966, 0.7247], ["Ga", 0.8261, 0.5199, 0.7093], ["O", 0.7658, 0.6623, 0.8498], ["O", 0.5273, 0.7121, 0.6914], ["O", 0.17, 0.8403, 0.9625], ["O", 0.9777, 0.9639, 0.8583], ["O", 0.1651, 0.3277, 0.6435], ["O", 0.4667, 0.2794, 0.7677], ["O", 0.3734, 0.4174, 0.8098], ["Ga", 0.3843, 0.7265, 0.7866], ["O", 0.3286, 0.2953, 0.6884], ["O", 0.1995, 0.0329, 0.8029], ["O", 0.6883, 0.8681, 0.8584], ["O", 0.1893, 0.8666, 0.8565], ["O", 0.8268, 0.3476, 0.6996], ["Ga", 0.1548, 0.5165, 0.9409], ["O", 0.0471, 0.2262, 0.8087], ["O", 0.6821, 0.3523, 0.8108], ["O", 0.3172, 0.6692, 0.9645], ["O", 0.2291, 0.6855, 0.915], ["O", 0.8349, 0.6893, 0.6436], ["O", 0.3027, 0.3119, 0.9126], ["Ga", 0.0016, 0.3161, 0.8817], ["Ga", 0.8413, 0.9805, 0.887], ["Ga", 0.1375, 0.1707, 0.9337], ["O", 0.7177, 0.0883, 0.8077], ["Ga", 0.9948, 0.8269, 0.6665], ["O", 0.1655, 0.8433, 0.6427], ["Ga", 0.0758, 0.0785, 0.8246], ["Ga", 0.6834, 0.0024, 0.9459], ["Lu", 0.4976, 0.3352, 0.9334], ["Ga", 0.1629, 0.1587, 0.6669], ["Ga", 0.19, 0.856, 0.8136]]}, "structure_after_r2scan": {"lattice_angstrom": [[9.228, 5.328, 0.0], [-9.228, 5.328, 0.0], [0.0, 0.0, 45.172]], "sites_fractional": [["Si", 0.0022, 0.4977, 0.6081], ["Si", 0.1657, 0.8313, 0.6062], ["Si", 0.0011, 0.9989, 0.6066], ["Si", 0.1648, 0.3292, 0.6063], ["Si", 0.3319, 0.6635, 0.6059], ["Si", 0.3324, 0.1624, 0.6057], ["Si", 0.5025, 0.498, 0.6081], ["Si", 0.6646, 0.8298, 0.6067], ["Si", 0.4992, 0.9968, 0.6051], ["Si", 0.6636, 0.3295, 0.6075], ["Si", 0.8328, 0.6673, 0.607], ["Si", 0.8291, 0.166, 0.6083], ["C", 0.1661, 0.6649, 0.5928], ["C", 0.3327, 0.9971, 0.5922], ["C", 0.1666, 0.1649, 0.5926], ["C", 0.3338, 0.4971, 0.5936], ["C", 0.499, 0.8302, 0.5924], ["C", 0.4988, 0.3312, 0.5932], ["C", 0.6661, 0.6646, 0.5929], ["C", 0.8326, 0.999, 0.5943], ["C", 0.6646, 0.1651, 0.5925], ["C", 0.8333, 0.4983, 0.5948], ["C", 0.9993, 0.8316, 0.5926], ["C", 0.9986, 0.3305, 0.5932], ["Si", 0.1663, 0.6662, 0.551], ["Si", 0.3333, 0.9995, 0.5506], ["Si", 0.1665, 0.1665, 0.5508], ["Si", 0.3336, 0.4994, 0.5513], ["Si", 0.4997, 0.8326, 0.5507], ["Si", 0.4999, 0.3331, 0.5512], ["Si", 0.6664, 0.6661, 0.5511], ["Si", 0.8332, 1.0, 0.5516], ["Si", 0.6664, 0.1667, 0.551], ["Si", 0.8335, 0.4996, 0.5518], ["Si", 0.9996, 0.8328, 0.551], ["Si", 0.9995, 0.3327, 0.5514], ["C", 0.1667, 0.5, 0.5371], ["C", 0.3333, 0.8333, 0.5371], ["C", 0.1667, 1.0, 0.5371], ["C", 0.3333, 0.3333, 0.5371], ["C", 0.5, 0.6667, 0.5371], ["C", 0.5, 0.1667, 0.5371], ["C", 0.6667, 0.5, 0.5371], ["C", 0.8333, 0.8333, 0.5371], ["C", 0.6667, 1.0, 0.5371], ["C", 0.8333, 0.3333, 0.5371], ["C", 0.0, 0.6667, 0.5371], ["C", 0.0, 0.1667, 0.5371], ["Si", 0.1667, 0.5, 0.4952], ["Si", 0.3333, 0.8333, 0.4952], ["Si", 0.1667, 1.0, 0.4952], ["Si", 0.3333, 0.3333, 0.4952], ["Si", 0.5, 0.6667, 0.4952], ["Si", 0.5, 0.1667, 0.4952], ["Si", 0.6667, 0.5, 0.4952], ["Si", 0.8333, 0.8333, 0.4952], ["Si", 0.6667, 1.0, 0.4952], ["Si", 0.8333, 0.3333, 0.4952], ["Si", 0.0, 0.6667, 0.4952], ["Si", 0.0, 0.1667, 0.4952], ["C", 0.1667, 0.6667, 0.4812], ["C", 0.3333, 0.0, 0.4812], ["C", 0.1667, 0.1667, 0.4812], ["C", 0.3333, 0.5, 0.4812], ["C", 0.5, 0.8333, 0.4812], ["C", 0.5, 0.3333, 0.4812], ["C", 0.6667, 0.6667, 0.4812], ["C", 0.8333, 0.0, 0.4812], ["C", 0.6667, 0.1667, 0.4812], ["C", 0.8333, 0.5, 0.4812], ["C", 0.0, 0.8333, 0.4812], ["C", 0.0, 0.3333, 0.4812], ["Si", 0.1667, 0.6667, 0.4394], ["Si", 0.3333, 0.0, 0.4394], ["Si", 0.1667, 0.1667, 0.4394], ["Si", 0.3333, 0.5, 0.4394], ["Si", 0.5, 0.8333, 0.4394], ["Si", 0.5, 0.3333, 0.4394], ["Si", 0.6667, 0.6667, 0.4394], ["Si", 0.8333, 0.0, 0.4394], ["Si", 0.6667, 0.1667, 0.4394], ["Si", 0.8333, 0.5, 0.4394], ["Si", 0.0, 0.8333, 0.4394], ["Si", 0.0, 0.3333, 0.4394], ["C", 1.0, 0.5, 0.4256], ["C", 0.1667, 0.8333, 0.4256], ["C", 0.0, 0.0, 0.4256], ["C", 0.1667, 0.3333, 0.4256], ["C", 0.3333, 0.6667, 0.4256], ["C", 0.3333, 0.1667, 0.4256], ["C", 0.5, 0.5, 0.4256], ["C", 0.6667, 0.8333, 0.4256], ["C", 0.5, 1.0, 0.4256], ["C", 0.6667, 0.3333, 0.4256], ["C", 0.8333, 0.6667, 0.4256], ["C", 0.8333, 0.1667, 0.4256], ["Si", 1.0, 0.5, 0.3837], ["Si", 0.1667, 0.8333, 0.3837], ["Si", 0.0, 0.0, 0.3837], ["Si", 0.1667, 0.3333, 0.3837], ["Si", 0.3333, 0.6667, 0.3837], ["Si", 0.3333, 0.1667, 0.3837], ["Si", 0.5, 0.5, 0.3837], ["Si", 0.6667, 0.8333, 0.3837], ["Si", 0.5, 1.0, 0.3837], ["Si", 0.6667, 0.3333, 0.3837], ["Si", 0.8333, 0.6667, 0.3837], ["Si", 0.8333, 0.1667, 0.3837], ["C", 0.1667, 0.6667, 0.3697], ["C", 0.3333, 0.0, 0.3697], ["C", 0.1667, 0.1667, 0.3697], ["C", 0.3333, 0.5, 0.3697], ["C", 0.5, 0.8333, 0.3697], ["C", 0.5, 0.3333, 0.3697], ["C", 0.6667, 0.6667, 0.3697], ["C", 0.8333, 0.0, 0.3697], ["C", 0.6667, 0.1667, 0.3697], ["C", 0.8333, 0.5, 0.3697], ["C", 0.0, 0.8333, 0.3697], ["C", 0.0, 0.3333, 0.3697], ["H", 0.1667, 0.6667, 0.3461], ["H", 0.3333, 0.0, 0.3461], ["H", 0.1667, 0.1667, 0.3461], ["H", 0.3333, 0.5, 0.3461], ["H", 0.5, 0.8333, 0.3461], ["H", 0.5, 0.3333, 0.3461], ["H", 0.6667, 0.6667, 0.3461], ["H", 0.8333, 0.0, 0.3461], ["H", 0.6667, 0.1667, 0.3461], ["H", 0.8333, 0.5, 0.3461], ["H", 0.0, 0.8333, 0.3461], ["H", 0.0, 0.3333, 0.3461], ["Si", 0.9996, 0.5036, 0.0008], ["Si", 0.1668, 0.835, 0.9997], ["Si", 0.0022, 0.004, 0.999], ["Si", 0.1652, 0.3355, 0.9982], ["Si", 0.3312, 0.6667, 0.001], ["Si", 0.3322, 0.1706, 0.9988], ["Si", 0.5029, 0.5033, 0.9996], ["Si", 0.6687, 0.834, 0.0015], ["Si", 0.5007, 0.9996, 0.0001], ["Si", 0.6673, 0.3372, 1.0], ["Si", 0.836, 0.6718, 0.9995], ["Si", 0.8329, 0.1686, 0.9999], ["C", 0.1665, 0.6695, 0.0145], ["C", 0.3344, 0.0024, 0.0125], ["C", 0.1661, 0.1702, 0.0131], ["C", 0.3333, 0.5003, 0.0129], ["C", 0.5002, 0.8334, 0.0141], ["C", 0.4996, 0.3351, 0.0136], ["C", 0.6684, 0.6684, 0.0141], ["C", 0.8351, 0.0022, 0.0138], ["C", 0.6656, 0.168, 0.0135], ["C", 0.8337, 0.5039, 0.0138], ["C", 0.0022, 0.8373, 0.0133], ["C", 0.9999, 0.3355, 0.0133], ["Si", 0.1664, 0.6673, 0.0559], ["Si", 0.3337, 0.0006, 0.0552], ["Si", 0.1664, 0.1675, 0.0552], ["Si", 0.3329, 0.4993, 0.0553], ["Si", 0.4998, 0.8331, 0.0559], ["Si", 0.4996, 0.3335, 0.0554], ["Si", 0.667, 0.6666, 0.0558], ["Si", 0.8341, 0.0005, 0.0556], ["Si", 0.6661, 0.1667, 0.0555], ["Si", 0.8333, 0.5008, 0.0556], ["Si", 0.0004, 0.834, 0.0554], ["Si", 0.0, 0.3333, 0.0554], ["C", 0.1667, 0.5, 0.0696], ["C", 0.3333, 0.8333, 0.0696], ["C", 0.1667, 1.0, 0.0696], ["C", 0.3333, 0.3333, 0.0696], ["C", 0.5, 0.6667, 0.0696], ["C", 0.5, 0.1667, 0.0696], ["C", 0.6667, 0.5, 0.0696], ["C", 0.8333, 0.8333, 0.0696], ["C", 0.6667, 1.0, 0.0696], ["C", 0.8333, 0.3333, 0.0696], ["C", 0.0, 0.6667, 0.0696], ["C", 0.0, 0.1667, 0.0696], ["Si", 0.1667, 0.5, 0.1115], ["Si", 0.3333, 0.8333, 0.1115], ["Si", 0.1667, 1.0, 0.1115], ["Si", 0.3333, 0.3333, 0.1115], ["Si", 0.5, 0.6667, 0.1115], ["Si", 0.5, 0.1667, 0.1115], ["Si", 0.6667, 0.5, 0.1115], ["Si", 0.8333, 0.8333, 0.1115], ["Si", 0.6667, 1.0, 0.1115], ["Si", 0.8333, 0.3333, 0.1115], ["Si", 0.0, 0.6667, 0.1115], ["Si", 0.0, 0.1667, 0.1115], ["C", 0.1667, 0.6667, 0.1254], ["C", 0.3333, 0.0, 0.1254], ["C", 0.1667, 0.1667, 0.1254], ["C", 0.3333, 0.5, 0.1254], ["C", 0.5, 0.8333, 0.1254], ["C", 0.5, 0.3333, 0.1254], ["C", 0.6667, 0.6667, 0.1254], ["C", 0.8333, 0.0, 0.1254], ["C", 0.6667, 0.1667, 0.1254], ["C", 0.8333, 0.5, 0.1254], ["C", 0.0, 0.8333, 0.1254], ["C", 0.0, 0.3333, 0.1254], ["Si", 0.1667, 0.6667, 0.1672], ["Si", 0.3333, 0.0, 0.1672], ["Si", 0.1667, 0.1667, 0.1672], ["Si", 0.3333, 0.5, 0.1672], ["Si", 0.5, 0.8333, 0.1672], ["Si", 0.5, 0.3333, 0.1672], ["Si", 0.6667, 0.6667, 0.1672], ["Si", 0.8333, 0.0, 0.1672], ["Si", 0.6667, 0.1667, 0.1672], ["Si", 0.8333, 0.5, 0.1672], ["Si", 0.0, 0.8333, 0.1672], ["Si", 0.0, 0.3333, 0.1672], ["C", 1.0, 0.5, 0.181], ["C", 0.1667, 0.8333, 0.181], ["C", 0.0, 0.0, 0.181], ["C", 0.1667, 0.3333, 0.181], ["C", 0.3333, 0.6667, 0.181], ["C", 0.3333, 0.1667, 0.181], ["C", 0.5, 0.5, 0.181], ["C", 0.6667, 0.8333, 0.181], ["C", 0.5, 1.0, 0.181], ["C", 0.6667, 0.3333, 0.181], ["C", 0.8333, 0.6667, 0.181], ["C", 0.8333, 0.1667, 0.181], ["Si", 1.0, 0.5, 0.223], ["Si", 0.1667, 0.8333, 0.223], ["Si", 0.0, 0.0, 0.223], ["Si", 0.1667, 0.3333, 0.223], ["Si", 0.3333, 0.6667, 0.223], ["Si", 0.3333, 0.1667, 0.223], ["Si", 0.5, 0.5, 0.223], ["Si", 0.6667, 0.8333, 0.223], ["Si", 0.5, 1.0, 0.223], ["Si", 0.6667, 0.3333, 0.223], ["Si", 0.8333, 0.6667, 0.223], ["Si", 0.8333, 0.1667, 0.223], ["C", 0.1667, 0.6667, 0.2369], ["C", 0.3333, 0.0, 0.2369], ["C", 0.1667, 0.1667, 0.2369], ["C", 0.3333, 0.5, 0.2369], ["C", 0.5, 0.8333, 0.2369], ["C", 0.5, 0.3333, 0.2369], ["C", 0.6667, 0.6667, 0.2369], ["C", 0.8333, 0.0, 0.2369], ["C", 0.6667, 0.1667, 0.2369], ["C", 0.8333, 0.5, 0.2369], ["C", 0.0, 0.8333, 0.2369], ["C", 0.0, 0.3333, 0.2369], ["H", 0.1667, 0.6667, 0.2606], ["H", 0.3333, 0.0, 0.2606], ["H", 0.1667, 0.1667, 0.2606], ["H", 0.3333, 0.5, 0.2606], ["H", 0.5, 0.8333, 0.2606], ["H", 0.5, 0.3333, 0.2606], ["H", 0.6667, 0.6667, 0.2606], ["H", 0.8333, 0.0, 0.2606], ["H", 0.6667, 0.1667, 0.2606], ["H", 0.8333, 0.5, 0.2606], ["H", 0.0, 0.8333, 0.2606], ["H", 0.0, 0.3333, 0.2606], ["O", 0.8134, 0.1706, 0.6437], ["Lu", 0.5921, 0.471, 0.8272], ["O", 0.8665, 0.0837, 0.7462], ["Ga", 0.1686, 0.4908, 0.6618], ["O", 0.1396, 0.9954, 0.9158], ["O", 0.9982, 0.1487, 0.9009], ["Ga", 0.107, 0.8476, 0.7227], ["Ga", 0.3265, 0.8321, 0.9419], ["O", 0.9976, 0.6845, 0.6996], ["Ga", 0.4897, 0.8206, 0.6645], ["Ga", 0.1508, 0.993, 0.8761], ["O", 0.6731, 0.8357, 0.9645], ["Ga", 0.5764, 0.0904, 0.8932], ["Ga", 0.334, 0.9911, 0.6669], ["O", 0.0029, 0.5104, 0.9646], ["O", 0.6623, 0.1794, 0.7512], ["O", 0.5625, 0.0727, 0.8522], ["Ga", 0.0011, 0.8322, 0.938], ["Ga", 0.6466, 0.6753, 0.9381], ["Ga", 0.8698, 0.0831, 0.7877], ["O", 0.326, 0.1508, 0.6425], ["O", 0.3914, 0.9497, 0.9063], ["O", 0.6982, 0.0215, 0.9065], ["Ga", 0.8138, 0.6736, 0.8886], ["O", 0.4759, 0.5046, 0.864], ["Ga", 0.3755, 0.3832, 0.7705], ["O", 0.005, 0.4083, 0.9141], ["O", 0.206, 0.2186, 0.7544], ["O", 0.6437, 0.814, 0.643], ["Lu", 0.8369, 0.4536, 0.9291], ["O", 0.3664, 0.8552, 0.6898], ["Ga", 0.3018, 0.3413, 0.8735], ["O", 0.3262, 0.181, 0.9629], ["Ga", 0.6706, 0.6752, 0.6712], ["O", 0.8421, 0.6889, 0.963], ["O", 0.3906, 0.4815, 0.7378], ["O", 0.0344, 0.7128, 0.7931], ["O", 0.8442, 0.8355, 0.6899], ["O", 0.6742, 0.5363, 0.9148], ["O", 0.2762, 0.9578, 0.7438], ["O", 0.245, 0.1663, 0.8544], ["O", 0.7981, 0.5106, 0.7507], ["O", 0.6639, 0.5078, 0.6917], ["O", 0.825, 0.827, 0.9127], ["O", 0.3982, 0.7526, 0.8585], ["Ga", 0.7372, 0.7871, 0.8229], ["Ga", 0.6652, 0.3334, 0.7692], ["Ga", 0.1939, 0.4052, 0.8176], ["O", 0.6745, 0.0468, 0.6981], ["Lu", 0.4817, 0.9852, 0.7273], ["O", 0.8226, 0.1588, 0.964], ["Ga", 0.8788, 0.6938, 0.7736], ["O", 0.6713, 0.3479, 0.9641], ["Ga", 0.5116, 0.3404, 0.6717], ["O", 0.1589, 0.339, 0.9609], ["O", 0.5019, 0.9783, 0.9627], ["O", 0.648, 0.3161, 0.644], ["O", 0.4989, 0.1579, 0.6876], ["O", 0.0514, 0.1556, 0.7003], ["O", 0.3303, 0.6578, 0.643], ["O", 0.522, 0.4985, 0.6445], ["Ga", 0.2781, 0.7872, 0.8815], ["Ga", 0.5136, 0.6892, 0.8766], ["O", 0.707, 0.6349, 0.7941], ["O", 0.0206, 0.0024, 0.643], ["Ga", 0.3862, 0.6312, 0.7191], ["O", 0.1613, 0.9711, 0.689], ["O", 0.8645, 0.3039, 0.8583], ["O", 0.4924, 0.9845, 0.642], ["O", 0.9658, 0.6799, 0.9093], ["Ga", 0.919, 0.9777, 0.7188], ["O", 0.555, 0.7706, 0.8079], ["Ga", 0.6869, 0.1892, 0.6691], ["O", 0.3677, 0.8661, 0.8049], ["Ga", 0.5336, 0.9066, 0.8313], ["O", 0.0206, 0.5001, 0.6441], ["O", 0.5183, 0.7016, 0.9157], ["O", 0.8919, 0.9337, 0.8024], ["Ga", 0.7263, 0.2183, 0.8316], ["O", 0.172, 0.3959, 0.8587], ["O", 0.9655, 0.8604, 0.7453], ["Ga", 0.2247, 0.3175, 0.7172], ["O", 0.2222, 0.5403, 0.7909], ["O", 0.2092, 0.4858, 0.7011], ["O", 0.5198, 0.5131, 0.9634], ["O", 0.6304, 0.2684, 0.9069], ["O", 0.0127, 0.0058, 0.9622], ["Ga", 0.2761, 0.0985, 0.7667], ["O", 0.4201, 0.7708, 0.7468], ["Ga", 0.7983, 0.1888, 0.7243], ["Ga", 0.8258, 0.5135, 0.7087], ["O", 0.763, 0.6534, 0.8501], ["O", 0.5279, 0.7072, 0.6913], ["O", 0.1684, 0.8355, 0.9625], ["O", 0.9754, 0.9557, 0.8586], ["O", 0.165, 0.325, 0.6434], ["O", 0.4666, 0.2708, 0.7678], ["O", 0.3716, 0.4046, 0.8098], ["Ga", 0.3826, 0.7152, 0.7864], ["O", 0.3295, 0.2921, 0.688], ["O", 0.1978, 0.0224, 0.8029], ["O", 0.6852, 0.8586, 0.8583], ["O", 0.1856, 0.8551, 0.8565], ["O", 0.8249, 0.3402, 0.6995], ["Ga", 0.1535, 0.5093, 0.9412], ["O", 0.0464, 0.2144, 0.8082], ["O", 0.6839, 0.3419, 0.8106], ["O", 0.3162, 0.6654, 0.9646], ["O", 0.2269, 0.677, 0.9152], ["O", 0.8348, 0.6875, 0.6435], ["O", 0.3004, 0.3041, 0.9125], ["Ga", 0.9998, 0.3065, 0.882], ["Ga", 0.8384, 0.9723, 0.8873], ["Ga", 0.1383, 0.1634, 0.9344], ["O", 0.7172, 0.0752, 0.8074], ["Ga", 0.9957, 0.8239, 0.666], ["O", 0.1657, 0.8409, 0.6426], ["Ga", 0.074, 0.0671, 0.8247], ["Ga", 0.6814, 0.9977, 0.9462], ["Lu", 0.497, 0.3301, 0.9337], ["Ga", 0.1641, 0.1572, 0.6662], ["Ga", 0.188, 0.8454, 0.8137]]}, "definitions": "The barrier for holes is the channel's valence edge less the insulator's, and that for electrons is the insulator's conduction edge less the channel's. By our own rule, the glass's valence edge passes over one filled level for every 20 anions, which in oxides usually puts it 0.2 to 0.7 eV under the highest, and with nitrogen can put it further. Its conduction edge passes over up to as many empty levels that are spread over fewer than ten atoms.", "run_times": ["r²SCAN and HSE06 on the channel's crystal (8 atoms): 8 s on 16 vCPUs (Intel Xeon).", "melt, quench and vibrations of the glass with PET-MAD, 6 runs (120 atoms): 2,137 to 2,236 s each on 4 vCPUs (AMD EPYC).", "r²SCAN relaxation of the glass in the DFT code, 6 runs (120 atoms): 237 to 424 s each on 16 vCPUs (AMD EPYC, Intel Xeon).", "levels of the glass in the DFT code, once with HSE06 and twice with dielectric-dependent PBE0, 6 runs (120 atoms): 476 to 861 s each on 16 vCPUs (AMD EPYC, Intel Xeon).", "melt and quench of the insulator on the channel with PET-MAD, 10 runs (290 atoms): 1,416 to 2,298 s each on 16 vCPUs (AMD EPYC).", "r²SCAN relaxation of the stack in the DFT code, 10 runs (386 atoms): 205 to 427 s each on 16 vCPUs (Intel Xeon)."]}